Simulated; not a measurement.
{"formula": "MnCoIr6", "space_group": "P4/mmm", "property": "magnetic ground state among collinear orders", "method": {"name": "r²SCAN", "program": "our DFT code", "known_error": "On metals of V to Ni other than oxides and halides in our tests, it told rightly whether a magnet has a net moment or is an antiferromagnet in 82 of 96, made strong magnets' net moments 14% too large on average, and gave moments to 13 of 22 that have no magnetic order. Its competing phases and elements may have used any of our builds. Put on one zero, their energies agreed within 0.13 meV per atom in nine of ten, but about one magnetic run in fifty ended in another state."}, "notes": ["The moments are spins alone, and a site's is that within a sphere whose radius is about 0.4 of its atom's shortest bond.", "A label such as Ir1 counts that element's sites, in the structure's order.", "The values with spin–orbit coupling rest on a further run, with no atom moved and the spins started along c. All the others leave it out.", "Moments that are too large can reverse the polarisation's sign, as they do in iron.", "r²SCAN puts the magnetic metals Cr, Fe and Co too low in energy beside many of their compounds, so one that has been made can seem unstable, most of all where that element is among its competing phases.", "In our tests r²SCAN made most magnetic metals' net moments too large, a few by over half. A weak moment can be several times too large, and even a large one may not be real."], "caution": "Some of these results are doubtful; see the notes after them.", "structure": {"cell": {"a": 5.383, "c": 3.793}, "sites": [["Mn", "1a", 0, 0, 0], ["Co", "1c", 0.5, 0.5, 0], ["Ir", "2f", 0, 0.5, 0], ["Ir", "4k", 0.2529, 0.2529, 0.5]], "relaxed_in": "r²SCAN", "starting_structure": "a calculated one from the Alexandria database"}, "values": {"magnetic_order": "ferrimagnetic", "kind_of_order_is_decided_in_this_method": true, "net_moment_μB_per_formula_unit": 0.59, "magnetisation_T": 0.063, "site_moments_μB": {"Mn": -3.37, "Co": 2.11, "Ir1": 0.31, "Ir2": 0.32}, "spin_polarisation_at_fermi_level_percent": -33, "with_spin_orbit": {"sizes_of_spin_moments_μB": {"Mn": 3.37, "Co": 2.07, "Ir": 0.31}, "net_spin_moment_μB_per_formula_unit": 0.49}, "without_it_on_the_same_k_points": {"sizes_of_spin_moments_μB": {"Mn": 3.38, "Co": 2.11, "Ir": 0.32}, "net_spin_moment_μB_per_formula_unit": 0.57}, "list_of_orders": [{"order": "the ground state's order (spins opposed in all of the Co–Mn pairs at 3.80 Å, none of the Mn–Mn pairs at 3.81 Å and none of the Co–Co pairs at 3.81 Å)", "energy_meV_per_magnetic_atom": -219}, {"order": "spins opposed in none of the Co–Mn pairs at 3.80 Å, all of the Mn–Mn pairs at 3.81 Å and all of the Co–Co pairs at 3.81 Å", "energy_meV_per_magnetic_atom": -208}, {"order": "spins opposed in half of the Co–Mn pairs at 3.80 Å, none of the Mn–Mn pairs at 3.81 Å and all of the Co–Co pairs at 3.81 Å", "energy_meV_per_magnetic_atom": -145}, {"order": "parallel spins", "energy_meV_per_magnetic_atom": 0}]}, "ground_state": {"method": "r²SCAN", "program": "our DFT code", "energy_above_hull_meV_per_atom": 35}, "repeats": [{"of": "relaxation and ground state", "report": ["VASP relaxed MnCoIr₆ again in r²SCAN, from our DFT code's structure but with its own starting spins, with VASP's own PAW files and energies of the elements. Our DFT code's values are in brackets.", "It has space group P4/mmm, with a = 5.372 Å (5.383 Å), c = 3.807 Å (3.793 Å), and no atom shifted by more than 0.006 Å within the cell.", "Formation energy: −0.104 eV per atom (−0.105).", "Volume: 13.73 Å³ per atom (13.74).", "Gap: 0.00 eV (0.00).", "Net moment: 0.00 μB per formula unit (0.59).", "Largest site moment: 3.42 μB (3.37).", "Magnetism: antiferromagnetic, with no net moment. Spins are opposed in all of the Co–Co pairs at 3.81 Å and in all of the Mn–Mn pairs at 3.81 Å. The spins form alternating (001) layers, 3.8 Å apart. The moments within atomic spheres, whose radii are about 0.4 of each atom's shortest bond and so grow with it, are Mn ±3.42, Co ±2.07, Ir1 ±0.09 μB.", "This is the lowest state found from 11 collinear starts. On the structure relaxed from parallel spins, rougher runs with fewer k-points give the states these energies in meV per Mn or Co atom, by the share of pairs that are opposed: parallel, 0; this order (all of Mn–Mn at 3.80 Å, all of Co–Co at 3.80 Å, none of Co–Mn at 3.81 Å and none of Mn–Mn at 5.38 Å), +3.7; none of Mn–Mn at 3.80 Å, none of Co–Co at 3.80 Å, half of Co–Mn at 3.81 Å and all of Mn–Mn at 5.38 Å, +79. With each relaxed and with the full k-points, this state lies 210 meV per Mn or Co atom below parallel spins. The list leaves out further states, from +83 up."], "run_times": {"this_calculation": ["VASP, r²SCAN single point, 6 runs (8 atoms, spin-polarised, light settings): from 3.3 min (48 k-points) to 12 min (400 k-points) on 4 vCPUs, summing to 52 min.", "VASP, r²SCAN single point, 11 runs (spin-polarised): from 7.5 min (8 atoms, 432 k-points) to 5.8 h (32 atoms, 96 k-points, light settings) on 16 vCPUs (AMD EPYC), summing to 18 h.", "The learned potential PET-OMat, finite-difference Hessian to precondition DFT's relaxation, 4 runs: from 9 s (16 atoms) to 12 s (8 atoms) on 4 vCPUs (AMD EPYC), summing to 43 s.", "VASP, r²SCAN relaxation, 4 runs (spin-polarised): from 8.2 min (8 atoms, 432 k-points, 2 steps) to 39 min (16 atoms, 216 k-points, 2 steps) on 16 vCPUs, summing to 80 min.", "VASP, r²SCAN single point with band energies, 2 runs (16 atoms, 216 k-points, bands at 78 k-points, spin-polarised): 51 to 54 min each on 16 vCPUs (AMD EPYC).", "Together these used 334 vCPU-hours."]}}], "notes_on_the_results": {"notes": ["By their coarse meshes of k-points, the list's energies can be several meV off.", "The polarisation is averaged over about 0.1 eV, and is negative since it favours the minority spin.", "Spins are opposed in all of the Co–Mn pairs at 3.81 Å and in all at 5.37 Å.", "This is the lowest state found from ten collinear starts. The list's distances and energies, per Mn or Co atom, are from rougher runs with fewer k-points, on the structure relaxed from parallel spins. With the two compared states relaxed and with the full k-points, this state lies 217 meV per Mn or Co atom below parallel spins. The list leaves out further states, from −131 up."]}}